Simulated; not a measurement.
{"formula": "Ba3Ag4Bi4", "space_group": "Immm", "property": "optical response and colour of a metal", "method": {"name": "r²SCAN+rVV10", "program": "dft", "known_error": "In our tests on 21 metals, its reflectance near 633 nm missed the measured one by 4 percentage points in the median, but by 19 to 28 in copper, TiN and AuAl₂, and in an earlier test by 38 in VN."}, "notes": ["The spectrum is that of independent particles, without local fields or spin–orbit coupling. The free electrons' damping isn't calculated, but taken as 0.1 eV. The transitions between bands are smeared by 0.1 eV, and their lifetimes, which would smooth peaks and dips, are left out.", "A reflectance is a flat surface's at normal incidence, and the colour is that of its mirror reflection in daylight. They and ε are means over polarisations. The film is free-standing and has that mean ε, and the sunlight is AM1.5G. The sphere is far smaller than the wavelength, and a value for a range is a mean over photon energy.", "r²SCAN+rVV10 puts the filled d bands of Ag too high, so any transitions from them begin too low, in a true metal by some tenths of an eV.", "The lowest plasmon is taken as the first energy at which ε₁ rises through zero with an ε₂ under 2, or under 5 if that zero is sharp. The strongest peak of energy loss can lie far higher. Over 8 eV ε₁ often grazes zero, so the plasmon can be many eV wide, and another zero could have counted. Its energy hasn't been tested against measurement."], "structure": {"cell": {"a": 5.152, "b": 7.645, "c": 16.569}, "sites": [["Ba", "2a", 0, 0, 0], ["Ba", "4j", 0.5, 0, 0.3668], ["Ag", "8l", 0, 0.315, 0.3317], ["Bi", "4h", 0, 0.1976, 0.5], ["Bi", "4i", 0, 0, 0.218]], "relaxed_in": "r²SCAN+rVV10", "starting_structure": "a calculated one, made by putting other elements into a structure from the Materials Project or the Crystallography Open Database and relaxing it with the learned potential PET-OMat"}, "values": {"unscreened_plasma_energy_of_free_electrons_eV": 2.07, "least_unscreened_plasma_energy_over_polarisations_eV": 0.68, "polarisation_of_plasmon_and_onset": "along b", "lowest_plasmon_eV": 10.39, "interband_onset_eV": null, "reflectance_percent": {"450 nm": 51, "550 nm": 51, "633 nm": 48, "650 nm": 47}, "permittivity_at_633_nm": {"ε1": 16, "ε2": 19}, "interband_ε2": {"0.5 eV": 6.3, "0.75 eV": 7.2, "1 eV": 12, "1.25 eV": 11, "1.5 eV": 11, "2 eV": 20, "3 eV": 15, "5 eV": 5.7}, "colour_CIELAB": {"L*": 76, "a*": -2, "b*": -1, "C*": 2}, "sunlight_absorbed_by_an_opaque_piece_percent": 55, "daylight_through_a_10_nm_film_percent": 20, "width_of_hyperbolic_range_eV": 0.21, "absorption_of_a_small_sphere_in_water_um2_per_um3": {"400 to 700 nm": 12, "700 to 1350 nm": 3.7}, "mean_interband_ε2_from_800_to_2500_nm": 9.7}, "ground_state": {"method": "r²SCAN+rVV10", "program": "dft", "energy_above_hull_meV_per_atom": 17, "magnetic_order": "none"}, "notes_on_the_results": {"notes": ["The free electrons' plasma energy is 2.07 eV (2.3 along a, 2.6 along b and 0.7 along c). The plasmon is given for light polarised along b, where the crystal conducts best. That polarisation's ε₁ first rises through zero at 0.60 eV, but with an ε₂ of 6.3 that is too damped to count as a plasmon. The lowest zero that is sharp, or has little loss, is the plasmon at 10.39 eV.", "Up to 8 eV, the mean ε₂ of the transitions between bands has a local peak of 22 at 2.2 eV. For light polarised along b, the ε₂ of the transitions between bands is already over 1 at 0.3 eV, the lowest energy that is looked at, so no onset is given. A clear window, in which it stays under 1 just above the plasmon, is looked for only where the plasmon lies under 5 eV.", "At 633 nm, by axis, ε is 12 + 14i along a, 17 + 16i along b and 18 + 27i along c. Depending on the polarisation, it reflects 43% along a, 46% along b and 54% along c, a contrast of 11 points.", "The absorption of a small sphere of it in water has no strong, clear peak between 0.5 and 5 eV, but rises to 88 μm² per μm³ by 5 eV. The sphere's plasmon needs ε₁ near −3.5 and a small ε₂.", "From 0.3 eV, the lowest energy that is looked at, to 0.51 eV the crystal is hyperbolic: ε₁ is negative for one polarisation and positive for another, and in both larger in size than ε₂. The loss matters least at 0.36 eV, where ε is −26 + 31i along a, −37 + 20i along b and 19 + 6.6i along c. Its upper end is set by the negative ε₁, and just beyond it ε is −7.6 + 7.7i along b."]}, "run_times": {"this_property": ["r²SCAN+rVV10 single point with independent-particle optics (11 atoms, 192 k-points, 96-point k-mesh for the optics, 188 bands, k·p interpolation between the k-points): 41 s on 16 vCPUs (AMD EPYC)."]}}